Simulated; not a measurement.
{"formula": "Pr2Zn6Ge3", "space_group": "P-62m", "property": "vacancy", "of": {"defect": "Ge vacancy", "ends_as": "Zn on Ge's site, 4.8 Å from a vacancy of Zn", "charge": 0}, "method": {"name": "r²SCAN supercell, relaxed in a fixed cell", "program": "our DFT code", "known_error": "In 25 pure metals the vacancy's energy was 0.3 eV from the measured one on average and up to 1.1 eV off; no alloy or metallic compound was checked, and of magnetic compounds only two oxides, whose O vacancies were 0.3 and 0.9 eV too high."}, "notes": ["It is in a supercell of 66 atoms that repeats every 11.2 Å.", "Its cell was run without spin, so no moment was looked for. The defect shifts the Fermi level of so small a cell, so the energy can lie 0.5 eV above a lone defect's.", "The 4f electrons of Pr are held in the core, so their moments are left out, and their number can't change beside a vacancy.", "In the compound the chemical potential of Ge is at most its element's, and wherever it is lower, the vacancy costs less by as much.", "The remaining notes are on the crystal's structure and ground state.", "Pr is calculated as trivalent, with its 4f electrons held in the core, so their moment and levels are left out. Its PAW file is pslibrary's, regenerated with an added f projector that was set by agreement with VASP."], "structure": {"cell": {"a": 7.621, "c": 4.105}, "sites": [["Pr", "2c", "1/3", "2/3", 0], ["Zn", "3f", 0.1878, 0, 0], ["Zn", "3g", 0.7102, 0, 0.5], ["Ge", "3g", 0.3784, 0, 0.5]], "relaxed_in": "r²SCAN", "starting_structure": "a measured one from the Crystallography Open Database"}, "values": {"formation_energy_with_its_atom_put_in_its_element_eV": 1.15, "the_same_with_no_atom_moved_eV": 2.39, "element_as": "Ge (space group Fd-3m)", "change_of_net_moment_without_4f_moments_muB": null}, "ground_state": {"method": "r²SCAN", "program": "our DFT code", "energy_above_hull_meV_per_atom": 0, "magnetic_order_without_4f_moments": "none"}, "notes_on_the_results": {"notes": ["Relaxing moves the nearest atoms: 5 Zn by 0.06 Å inwards on average. One Zn atom moves into the empty site and leaves its own, so the defect is an antisite, 4.8 Å from a vacancy of Zn. The distances that shorten by 0.4 Å or more, to under 3.6 Å, are 2 Pr–Zn from 6.73 to 3.15 Å, 1 Zn–Zn from 7.33 to 2.46 Å, 1 Zn–Zn from 4.11 to 2.46 Å, 1 Zn–Zn from 4.48 to 2.47 Å and 2 Zn–Zn from 6.25 to 2.53 Å.", "A learned potential (PET-OMat) gave DFT its first guess, and found no other low minimum by pushing the atoms around this vacancy. The potential also relaxed nearby atoms of other elements into the empty site. Only its lowest result was a further starting structure for DFT, with one Zn moved in from 4.8 Å away, though the nearest Zn lies at 2.5 Å. That led to the lowest form. A form with the site still empty could persist behind a barrier, which wasn't calculated. Such a search can miss a still lower form. Also relaxed: the same site from its first guess, 0.92 eV higher (its largest move is Zn's 0.26 Å)."]}, "run_times": {"this_property": ["The learned potential PET-OMat, relaxations of a supercell with a vacancy (65 atoms, 1 defect position): 43 s on 16 vCPUs (AMD EPYC).", "Our DFT code, r²SCAN relaxation in a fixed cell (65 atoms, 3×3×3 k-mesh, 5 steps): 99 s on 16 vCPUs (AMD EPYC).", "Our DFT code, r²SCAN single point, 2 runs (11 atoms): 17 s (162 k-points) and 43 s (750 k-points) on 4 vCPUs (AMD EPYC).", "Our DFT code, r²SCAN single point, 2 runs (65 atoms): 52 s (3×3×3 k-mesh) and 3.3 min (5×5×5 k-mesh) on 16 vCPUs (AMD EPYC).", "Our DFT code, r²SCAN relaxation in a fixed cell, 2 runs (3×3×3 k-mesh): 4.0 min (66 atoms, 4 steps) and 5.1 min (65 atoms, 5 steps) on 16 vCPUs (Intel Xeon).", "Our DFT code, r²SCAN single point (65 atoms, 5×5×5 k-mesh): 10 min on 16 vCPUs (Intel Xeon).", "Together these used 6.9 vCPU-hours.", "Its runs, timed or not, include those on the perfect crystal, but not any shared ones behind its element's energy.", "Besides those, the learned potential PET-OMat, relaxations with an atom of another element moved into the empty site: 6 min on 16 vCPUs (AMD EPYC), for 64 vacancies at once."]}}